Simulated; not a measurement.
{"formula": "La3Au5", "space_group": "Fdd2", "property": "orbital make-up of the electronic states", "method": {"name": "r²SCAN, with Löwdin's projections of the states", "program": "our DFT code", "known_error": "In our tests on 61 crystals, our DFT code and VASP agreed within 0.05 eV on a centre and 1 point on a share nine times in ten, but another choice of orbitals often changes a share by 10 to 60% of itself, and typically moves a centre by 0.1 eV, or by 0.3 for an early metal's d and 0.7 for a metal's p."}, "notes": ["Our DFT code projects the states on free atoms' orbitals, made orthogonal by Löwdin's method, and our own script averages over energy, so counts and shares are approximate.", "A shell's centre is the mean energy of the middle 80% of its filled states, over all its element's atoms, and its marks are the means around their 10% and 90% points. Its count includes its share of the bonds, so a formally empty shell has one too.", "Energies are from the Fermi level, and states are counted down to −12 eV, or −17 for La 5d. A shell may have gaps between its marks, so its centre is a mean and needn't be a level. Weight in a distant band can pull a mark far out, and the centre too.", "Densities of states are of both spins, and are converged to about 5%, except beside narrow peaks and in dips. Those at the Fermi level are averaged over about 0.1 eV, so beside a steep edge they take in its tail.", "The rest of the states lies in shells that aren't named, such as most elements' outer s, or in no orbital, as between the atoms. Most metals' empty p shells aren't projected on, so their neighbours' counts and shares take in part of that weight.", "The d shell of La is wide enough to take in part of the neighbours' states, so its weight in the filled states and at the Fermi level can be too high.", "The f shell of La is empty in the free atom, so its count is mixed in from other states, and its weight in the filled states and at the Fermi level depends much on the projection.", "These states are calculated without spin–orbit coupling, which would split Au 5d."], "structure": {"cell": {"a": 6.027, "b": 17.724, "c": 15.174}, "sites": [["La", "8a", 0, 0, 0], ["La", "16b", 0.0459, 0.1661, 0.508], ["Au", "8a", 0, 0, 0.4388], ["Au", "16b", 0.0403, 0.1639, 0.0856], ["Au", "16b", 0.0908, 0.1913, 0.9002]], "relaxed_in": "r²SCAN", "starting_structure": "a calculated one from the Alexandria database"}, "values": {"filled_shells": {"La 5d": {"electrons_per_atom": 2.2, "centre_eV": -2.71, "lower_mark_eV": -5.9, "upper_mark_eV": -0.2}, "La 4f": {"electrons_per_atom": 0.2, "centre_eV": -2.53, "lower_mark_eV": -5.6, "upper_mark_eV": -0.2}, "Au 5d": {"electrons_per_atom": 9.6, "centre_eV": -4.93, "lower_mark_eV": -6.0, "upper_mark_eV": -3.6}}, "states_at_the_fermi_level_per_eV_per_atom": 0.61, "mean_states_per_eV_per_atom_in_ranges_from_the_fermi_level": {"−1.5 to 0 eV": 0.45, "−0.3 to 0 eV": 0.6, "0 to 0.3 eV": 0.69, "0 to 1.5 eV": 1.04}, "shares_at_the_fermi_level_percent": {"La 5d": 60, "La 4f": 7, "Au 5d": 6, "the rest": 27}, "states_at_the_fermi_level_per_eV_per_atom_of_its_element": {"La 5d": 0.98, "La 4f": 0.11, "Au 5d": 0.055}}, "ground_state": {"method": "r²SCAN", "program": "our DFT code", "energy_above_hull_meV_per_atom": 42, "magnetic_order": "none"}, "notes_on_the_results": {"notes": ["Within 1.5 eV of the Fermi level the density of states, per eV and atom and averaged over about 0.1 eV, is highest (1.47) at +1.30 eV. Within 1.5 eV of the Fermi level it is lowest (0.16) at −1.45 eV."]}, "run_times": {"this_property": ["Our DFT code, r²SCAN single point with density of states (16 atoms, 7×7×7 k-mesh, 12×12×12 k-mesh for the density of states): 3.9 min on 16 vCPUs (AMD EPYC)."]}}